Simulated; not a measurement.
{"formula": "KAtF2", "space_group": "R-3m", "property": "spin–orbit splittings at the band edges", "method": {"name": "r²SCAN with spin–orbit coupling", "program": "dft", "known_error": "In our tests on 11 semiconductors with no atom heavier than tellurium, r²SCAN's split-off energies were typically 5% under the measured ones (in Carrier and Wei, arXiv:cond-mat/0403409), while its gaps are usually too narrow, and its spin splittings have had only one test against measurement (Sakano et al., arXiv:1205.3005)."}, "notes": ["The bands, and so the gap, were made self-consistent with spin–orbit coupling, with no atom moved.", "The crystal has an inversion, which with time reversal keeps every level twofold, so no band's spins are split.", "Coordinates of k are in the reciprocal axes of the conventional cell.", "The remaining notes are on the crystal's structure and ground state.", "Nearly all the compounds of At from which the hull is built are copies of like elements' compounds, so a missing competing phase is likelier than usual.", "Spin–orbit coupling, left out unless a result names it, is strong in At. In our r²SCAN tests it raised four astatides' formation energies by 0.2 eV per At atom, lowered KAtF₄'s by as much, and narrowed the astatides' gaps by up to 0.9 eV.", "The gap of a halide in r²SCAN is typically 25 to 35% too narrow, by our tests.", "With spin–orbit coupling a gap in r²SCAN is usually too narrow, so it needn't be nearer the real one than the gap without."], "structure": {"cell": {"a": 4.414, "c": 19.074}, "sites": [["K", "3a", 0, 0, 0], ["At", "3b", 0, 0, 0.5], ["F", "6c", 0, 0, 0.3847]], "relaxed_in": "r²SCAN", "starting_structure": "a guess, made by putting other elements into another crystal's structure, with its cell estimated from like compounds, by learned potentials and a fit to DFT's volumes"}, "values": {"r²SCAN_gap_without_the_coupling_eV": 1.49, "r²SCAN_gap_with_the_coupling_eV": 0.93, "valence_top_at": "Γ", "conduction_bottom_at": "zone-boundary point k = (0, 0, 1.5)", "valence_spin_splitting_meV": 0, "valence_spin_splitting_coefficient_α_eV_Å": 0, "conduction_spin_splitting_meV": 0, "conduction_spin_splitting_coefficient_α_eV_Å": 0}, "ground_state": {"method": "r²SCAN", "program": "dft", "energy_above_hull_meV_per_atom": 98, "magnetic_order": "none"}, "notes_on_the_results": {"notes": ["Without the coupling, neither edge is a threefold level that lies clear of the other bands, so no split-off energy is given."]}, "run_times": {"this_property": ["r²SCAN+SOC single point with band energies (4 atoms, 108 k-points, with a search for the band edges over many further k-points): 15 s on 16 vCPUs (Intel Xeon)."]}}